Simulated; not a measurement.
{"formula": "ZrNbGa6", "space_group": "P4/mmm", "property": "relaxed structure and formation energy", "method": {"name": "r²SCAN", "program": "dft", "known_error": "On alloys and other crystals with few anions or none in our tests, it missed measured formation enthalpies by 0.05 eV per atom and volumes by 1.5% on average. Its competing phases and elements may have used any of our builds. Put on one zero, their energies agreed within 0.13 meV per atom in nine of ten, but about one magnetic run in fifty ended in another state."}, "notes": ["A learned potential took the relaxation's first steps, and DFT finished it. No distortion of lower symmetry was looked for, except any that an order of spins or orbitals brings, so the crystal may be unstable against one.", "The hull is built from a list of measured and predicted phases of these elements, in the same method. Most of those were relaxed by a learned potential and then loosely by DFT, which in a few left the potential's cell as it was.", "In our tests the cohesive energies of 22 transition metals missed by 0.4 eV per atom on average, and a compound carries its elements' errors in proportion.", "The states at the Fermi level are averaged over about 0.1 eV.", "A label such as Ga1 counts that element's sites, in the structure's order.", "The formation energy is relative to ω-Zr (lower in r²SCAN than its usual form), bcc Nb and α-Ga.", "Our list of phases has no other structure of this formula, so none was compared."], "structure": {"cell": {"a": 3.83, "c": 8.944}, "sites": [["Zr", "1a", 0, 0, 0], ["Nb", "1d", 0.5, 0.5, 0.5], ["Ga", "1b", 0, 0, 0.5], ["Ga", "1c", 0.5, 0.5, 0], ["Ga", "4i", 0, 0.5, 0.2556]], "relaxed_in": "r²SCAN", "before_relaxation": {"source": "a calculated one, made by putting other elements into a structure from the Materials Project or the Crystallography Open Database and relaxing it with the learned potential PET-OMat", "space_group": "P4/mmm", "cell": {"a": 3.868, "c": 9.002}, "sites": [["Zr", "1a", 0, 0, 0], ["Nb", "1d", 0.5, 0.5, 0.5], ["Ga", "1b", 0, 0, 0.5], ["Ga", "1c", 0.5, 0.5, 0], ["Ga", "4i", 0, 0.5, 0.2551]]}}, "values": {"formation_energy_eV_per_atom": -0.43, "energy_above_hull_meV_per_atom": 4, "cohesive_energy_eV_per_atom": 4.07, "band_gap_eV": 0.0, "states_at_fermi_level_per_eV_per_atom": 0.17, "unenhanced_sommerfeld_coefficient_mJ_per_K2_per_mol_of_atoms": 0.39, "density_g_per_cm3": 7.63, "volume_Å3_per_atom": 16.4, "magnetic_order": "none", "dimensions_of_bonding": 3, "is_polar": false, "nearest_neighbours_Å": {"Ga–Ga": 2.71, "Nb–Ga": 2.71, "Zr–Ga": 2.71}, "neighbours": {"Zr": "12 Ga (4 at 2.71 and 8 at 2.98 Å) [cuboctahedron]", "Nb": "12 Ga (4 at 2.71 and 8 at 2.91 Å) [cuboctahedron]", "Ga1": "4 Nb at 2.71 Å and 8 Ga at 2.91 Å [cuboctahedron]", "Ga2": "4 Zr at 2.71 Å and 8 Ga at 2.98 Å [cuboctahedron]", "Ga3": "8 Ga (4 at 2.71, 2 at 2.91 and 2 at 2.98 Å), 2 Nb at 2.91 Å and 2 Zr at 2.98 Å [cuboctahedron]"}, "shortest_distances_of_other_pairs_Å": {"Zr–Zr": 3.83, "Nb–Nb": 3.83}, "lowest_mixture_of_other_formulas": [{"formula": "NbGa3", "space_group": "I4/mmm", "share_of_atoms": 0.5, "formation_energy_eV_per_atom": -0.348, "structure_is_from": "the Materials Project"}, {"formula": "ZrGa3", "space_group": "I4/mmm", "share_of_atoms": 0.5, "formation_energy_eV_per_atom": -0.521, "structure_is_from": "the Materials Project"}], "energy_above_that_mixture_meV_per_atom": 4}, "notes_on_the_results": {"notes": ["No lower state came from starting with parallel or opposed spins."]}, "run_times": {"relaxation_and_ground_state": ["The learned potential PET-MAD, first guess at the structure, which DFT may not use (8 atoms): 18 s on 4 vCPUs (Intel Xeon).", "r²SCAN single point, 8 runs: from 6 s (8 atoms, 256 k-points, light settings) to 49 s (16 atoms, 128 k-points, spin-polarised, light settings) on 4 vCPUs, summing to 2.3 min.", "r²SCAN single point (16 atoms, 128 k-points, spin-polarised, light settings): 3 s on one H100 GPU.", "r²SCAN relaxation (8 atoms, 294 k-points, 4 steps): 16 s on 4 vCPUs (Intel Xeon Platinum 8488C).", "r²SCAN single point with band energies (8 atoms, 300 k-points, bands at 160 k-points): 11 s on 4 vCPUs (AMD EPYC 9R45).", "Together these used 12 vCPU-minutes and 3 s of an H100."]}}